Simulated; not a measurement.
{"formula": "CsCeAuSe3", "space_group": "Cmcm", "property": "orbital make-up of the electronic states", "method": {"name": "r²SCAN+rVV10, with Löwdin's projections of the states", "program": "our DFT code", "known_error": "In our tests on 61 crystals, our DFT code and VASP agreed within 0.05 eV on a centre and 1 point on a share nine times in ten, but another choice of orbitals often changes a share by 10 to 60% of itself, and typically moves a centre by 0.1 eV, or by 0.3 for an early metal's d and 0.7 for a metal's p."}, "notes": ["Our DFT code projects the states on free atoms' orbitals, made orthogonal by Löwdin's method, and our own script averages over energy, so counts and shares are approximate.", "A shell's centre is the mean energy of the middle 80% of its filled states, over all its element's atoms, and its marks are the means around their 10% and 90% points. Its count includes its share of the bonds, so a formally empty shell has one too.", "Energies are from the valence-band top, and states are counted down to −12 eV, or −17 for Cs 5p, Ce 5d and Se 4p. A shell may have gaps between its marks, so its centre is a mean and needn't be a level. Weight in a distant band can pull a mark far out, and the centre too.", "The shares of the highest filled and the lowest empty state are means over any states that are degenerate with them. Those within 0.3 eV can differ, since a flatter band nearby can outweigh that state.", "The rest of the states lies in shells that aren't named, such as most elements' outer s, or in no orbital, as between the atoms. Most metals' empty p shells aren't projected on, so their neighbours' counts and shares take in part of that weight.", "The empty d shell of Cs isn't projected on, so the other atoms' shares take in part of that weight.", "The d shell of Ce is wide enough to take in part of the neighbours' states, so its weight in the filled states can be too high.", "The remaining notes are on the crystal's structure and ground state.", "r²SCAN leaves the 4f electron of trivalent Ce at the Fermi level, which can make an insulator a metal. A partly filled 4f shell has several states in r²SCAN, and a calculation can end in one that is up to 0.1 eV per atom above the lowest.", "With spin–orbit coupling a gap in r²SCAN+rVV10 is usually too narrow, so it needn't be nearer the real one than the gap without."], "caution": "The crystal's structure or ground state is in some doubt; see the notes after the results.", "values": {"filled_shells": {"Cs 5p": {"electrons_per_atom": 6.0, "centre_eV": -8.15, "lower_mark_eV": -8.4, "upper_mark_eV": -7.8}, "Ce 5d": {"electrons_per_atom": 2.2, "centre_eV": null, "lower_mark_eV": null, "upper_mark_eV": -1.1}, "Ce 4f": {"electrons_per_atom": 1.1, "centre_eV": -0.78, "lower_mark_eV": -2.0, "upper_mark_eV": -0.3}, "Au 5d": {"electrons_per_atom": 9.6, "centre_eV": -3.6, "lower_mark_eV": -4.5, "upper_mark_eV": -1.0}, "Se 4p": {"electrons_per_atom": 4.6, "centre_eV": -2.15, "lower_mark_eV": -4.4, "upper_mark_eV": -0.5}}, "shares_within_0.3_eV_of_the_valence_band_top_percent": {"Se 4p": 54, "Au 5d": 22, "Ce 4f": 19, "Ce 5d": 3, "the rest": 3}, "shares_within_0.3_eV_of_the_conduction_band_bottom_percent": {"Ce 4f": 96, "Se 4p": 2, "Ce 5d": 1, "the rest": 1}, "shares_of_the_highest_filled_state_percent": {"Se 4p": 45, "Ce 4f": 34, "Au 5d": 19, "the rest": 1}, "shares_of_the_lowest_empty_state_percent": {"Ce 4f": 99, "the rest": 1}}, "structure": {"cell": {"a": 4.229, "b": 15.69, "c": 10.799}, "sites": [["Cs", "4c", 0, 0.2539, 0.25], ["Ce", "4a", 0, 0, 0], ["Au", "4c", 0, 0.5424, 0.25], ["Se", "4c", 0, 0.9384, 0.25], ["Se", "8f", 0, 0.378, 0.5431]], "relaxed_in": "r²SCAN+rVV10", "starting_structure": "a calculated one, made by putting other elements into a structure from the Materials Project or the Crystallography Open Database and relaxing it with the learned potential PET-OMat"}, "ground_state": {"method": "r²SCAN+rVV10", "program": "our DFT code", "energy_above_hull_meV_per_atom": 0, "magnetic_order": "none"}, "notes_on_the_results": {"notes": ["Part of Ce 5d lies far down, among the s bands, which pull its lower mark down to −11.2 eV, and can pull its centre too, which comes out at −3.29 eV, so neither is given as a value.", "The highest energy at which Cs 5p holds most of the states is −7.87 eV, and the next band begins 2.65 eV above that.", "These states are calculated without spin–orbit coupling, which would split Au 5d, Ce 4f, Cs 5p and Se 4p.", "The remaining notes are on the crystal's structure and ground state.", "At its size, the gap in r²SCAN+rVV10 is typically 20 to 40% too narrow, by our tests, and can be under half the real one.", "Its Ce comes out tetravalent, with no moment, which is doubtful in a compound without N, O, F or Cl: in our tests Ce was trivalent in all 30 such compounds that had a gap and a measured structure, though most of their formulas ask for that. So the real crystal, if it exists, may have moments on Ce, and then a narrower gap or none, whatever the method's usual error."]}, "run_times": {"this_property": ["Our DFT code, r²SCAN+rVV10 single point with density of states (12 atoms, 147 k-points, 1,176-point k-mesh for the density of states): 2.0 min on 16 vCPUs (Intel Xeon)."]}}